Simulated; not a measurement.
{"formula": "TbErAc2O6", "space_group": "P2_1/c", "property": "refractive index and optical absorption", "method": {"name": "r²SCAN by independent particles, moved to HSE06's gap, without excitons, local fields, phonons or spin–orbit coupling", "program": "our DFT code", "known_error": "We have no test with 4f electrons held in the core, and in our tests on 54 other crystals with direct gaps over 1.2 eV, it missed the refractive index measured below the gap by 3% on average."}, "notes": ["The 4f electrons of Tb and Er are held in the core, so every transition from or to them is missing, and the real crystal can absorb light below these onsets.", "The remaining notes are on the crystal's structure and ground state.", "Tb and Er are calculated as trivalent, with their 4f electrons held in the core, so those moments and levels are left out. Their PAW files are pslibrary's, regenerated with an added f projector that was set by agreement with VASP.", "Tb's filled 4f level can really lie above the anions' bands, and narrow the gap greatly.", "The gap in r²SCAN is usually too narrow, unless a real 4f level lies inside it.", "The ground state's values with spin–orbit coupling are our DFT code's without it, plus the changes that VASP finds in r²SCAN, since our DFT code can't add it with our PAW files that hold 4f electrons in the core."], "caution": "Some of these results are doubtful; see the notes after them.", "values": {"refractive_index_at_long_wavelengths": 1.99, "electronic_permittivity": 3.96, "refractive_index_at_589_nm": 2.02, "refractive_index_at_589_nm_by_polarisation": {"perpendicular to the ab plane": 2.0, "along b": 2.02, "along a": 2.04}, "birefringence_at_long_wavelengths": 0.032, "birefringence_at_589_nm": 0.034, "abbe_number": 43, "onset_of_direct_absorption_at_1_per_μm_eV": 5.96, "onset_above_band_gap_eV": 0.19, "onset_of_direct_absorption_at_10_per_μm_eV": 6.55, "direct_absorption_at_589_nm_per_μm": 0, "efficiency_of_an_ideal_solar_cell_0.5_μm_thick_by_direct_absorption_percent": 0.0}, "structure": {"cell": {"a": 6.004, "b": 6.165, "c": 10.479, "beta": 124.89}, "sites": [["Tb", "2a", 0, 0, 0], ["Er", "2d", 0.5, 0, 0.5], ["Ac", "4e", 0.2633, 0.047, 0.7499], ["O", "4e", 0.1399, 0.0461, 0.2525], ["O", "4e", 0.2616, 0.698, 0.0601], ["O", "4e", 0.3644, 0.2022, 0.061]], "relaxed_in": "r²SCAN", "starting_structure": "a calculated one from the Alexandria database"}, "ground_state": {"method": "r²SCAN", "program": "our DFT code", "energy_above_hull_meV_per_atom": 0, "magnetic_order_without_4f_moments": "none"}, "notes_on_the_results": {"notes": ["Every transition is moved up by 0.82 eV, which makes the least direct gap 5.88 eV, as in HSE06. The band gap in HSE06 is 5.78 eV, and without phonons nothing is absorbed between the two.", "The transition across r²SCAN's least direct gap, at Γ, is allowed: its Kane energy 2|p|²/m is 3.79 eV, as a mean over polarisations. That is summed over the 2 transitions within about 0.03 eV of the lowest.", "Some polarisation reaches 1 per μm at 5.91 eV, and at 6.04 eV all of them do, a spread of 0.13 eV. The first polarisation lies along b and the last along a, 90° apart.", "Up to 13 eV, the mean ε₂, smoothed by 0.1 eV, has a peak of 6.8 at 8.4 eV.", "Spin–orbit coupling, which is left out, narrows the least direct gap by an estimated 0.06 eV, and may move the onsets by as much.", "The onsets share the error of HSE06's gap. In our tests on crystals other than halides to which it gave 4 to 6 eV, HSE06 missed 14 measured band gaps by 0.4 eV on average, nearly always too narrow, and 28 edges of absorption by as much, either way."]}, "run_times": {"this_property": ["Our DFT code, HSE06 single point with band energies (20 atoms, 18 k-points, bands at 8 k-points): 12 min on 32 vCPUs (Intel Xeon).", "Our DFT code, r²SCAN single point with independent-particle optics, 2 runs (20 atoms, 60 k-points): 62 s (1 k-point for the optics, 109 empty bands) and 21 min (134 empty bands, k·p interpolation between the k-points) on 4 vCPUs (Intel Xeon).", "Together these used 7.9 vCPU-hours."]}}